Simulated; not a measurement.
{"title": "H₂(g) + Cl* → H* + HCl(g), at a surface Ga atom on GaN(10-10)", "sort": "exchange with a surface group", "process": "epitaxy on GaN from the vapour, or its doping, pretreatment or contamination", "equation": "H₂(g) + Cl* → H* + HCl(g)", "surface": "GaN(10-10): the unreconstructed m-plane. It is clean but for the reacting site. The site is two bonded surface atoms (Ga and N), of which the first bears Cl and the second H. The step takes place at the first of those two atoms. In the equation, * marks a group on the surface.", "molecules": ["hydrogen"], "series": [{"series": "exchange with a surface group, as the reaction changes (crystal: GaN; face: (10-10); cover of the other sites: none; other atom's group: H; at a surface Ga atom)", "what_changes": "the reaction", "here": "H₂(g) + Cl* → H* + HCl(g)"}, {"series": "exchange with a surface group, as the crystal changes (reaction: H₂(g) + Cl* → H* + HCl(g); face: (10-10); cover of the other sites: none; other atom's group: H)", "what_changes": "the crystal", "here": "GaN, at a surface Ga atom"}, {"series": "exchange with a surface group, as the face changes (reaction: H₂(g) + Cl* → H* + HCl(g); crystal: GaN; cover of the other sites: none; other atom's group: H; at a surface Ga atom)", "what_changes": "the face", "here": "(10-10)"}], "method": {"slab": "The slab has 6 atomic layers, and was built at the bulk's r²SCAN+rVV10 lattice constants. Its lowest two layers are held, as is the underside's ending of H. The top's reconstruction and cover were chosen, and weren't tested against others. For this record DFT relaxed all but the 48 held atoms of the slab's 114 (Ga₄₈N₄₈H₁₇Cl), in a periodic cell of 12.71 by 10.35 Å at 90° (1.32 nm²) that is 22.5 Å high.", "dft": "Plane-wave PAW DFT in our DFT code, with a cutoff of 510 eV (around which the plane waves fade out), a 2×2 mesh of k-points shifted from Γ by 0.5 and 0.5 of a step, Gaussian smearing of 0.02 eV and a dipole correction. Each gas is one molecule in a box, at the same cutoff. Structures were converged on r²SCAN+rVV10's own forces, to 0.03 eV/Å unless a doubt says otherwise, by our optimiser, in which a learned potential only chooses the next point. Each energy is then a single point with a search for lower electronic states, magnetic ones included. The values in HSE06-D3(BJ), rev-vdW-DF2, RPBE and ωB97M-V are such single points on r²SCAN+rVV10's structures, and not those methods' own minima or saddles. RPBE has no dispersion term, so can put a state that dispersion binds, as it does a large adsorbed molecule, far too high.", "search": "Paths were searched with the potential PET-MAD (PET-MAD-S 1.6, learned from r²SCAN without spin), with D3(BJ) added. From 1 choice of reacting atoms it relaxed 99 poses with the bonds half made, tried to climb from 7 of them to saddles, and drove the bonds from 26 other starts, and found 9 paths, repeats included. One of the lowest paths was then tried in DFT. Each saddle has a negative curvature in DFT, and was followed down on both sides. A lower path, or another reaction altogether, may exist. Any barrier between the gas and the path's start wasn't searched for in DFT.", "zero_point_terms": "They are harmonic, from the vibrations of 8 atoms at and around the reacting bonds, with all the others held. Each is for r²SCAN+rVV10's own states, and needn't suit a method whose value is between others.", "warnings": "The optimiser's points go through the program's interface for dynamics, which can warn of a trajectory's energy whenever the search jumps to an unrelated structure. A real change of electronic state at a given structure shows against its single point, and is then listed as a doubt."}, "known_errors": ["This sort of step hasn't been checked against measurements. Where 17 of our saddles' energies from the gas were set against experiments, mostly for small molecules on silicon and metals, r²SCAN+rVV10 was off by 0.38 eV on average (70% of their mean size), and too low in 16. On the same structures the error was 0.30 eV (55%) in rev-vdW-DF2, 0.28 eV (51%) in RPBE.", "In 94 random steps of this kind, a second search with two to four times the tries found a path more than 0.1 eV lower, or one with no barrier, in 6, where barriers averaged 1.0 eV. Six slower ones hadn't ended, and neither search can find a mechanism that wasn't among its routes.", "On our structures, mostly of non-metals, VASP's single points repeated 133 of r²SCAN+rVV10's barriers to 0.008 eV on average (1% of their mean size), and 159 reaction energies to 0.012 eV (1%). A finer k-mesh moved such values by under 0.01 eV on average (under 1%), and by 0.17 eV at most.", "Energies are electronic ones, extrapolated to no smearing, with no zero-point, thermal or entropy terms and no spin–orbit coupling. They hold for this slab and coverage, and the slab's size wasn't varied for this case."], "reacting_bonds": {"site_and_mechanism": "the molecule's H atom bonds to the surface group's Cl atom, and the rest of the molecule stays on the surface", "bonds_to_form": ["H116–Cl114"], "bonds_to_break": ["H115–H116"], "pairs_that_the_search_drew_together": ["H115–Ga2"], "bonds_free_to_break_or_stay": ["Ga2–Cl114"]}, "outcome": "One saddle was found on the path. After that the atoms had to be dragged into the product's bonding, and fell out of it when they were let go, so the path's end is no minimum. The path's end lies 0.10 eV above the saddle, so the whole step needs more than its barrier. The path's largest rise is from the path's start to the products apart.", "values": [{"quantity": "barrier, for a part of the step", "definition": "The energy of the saddle less that of the path's start.", "eV": {"r²SCAN+rVV10": 0.64, "HSE06-D3(BJ)": 0.67, "rev-vdW-DF2": 0.57, "RPBE": 0.55, "ωB97M-V": 0.64}, "agreement": "The slab's 4 methods with dispersion span 0.10 eV, or 16% of r²SCAN+rVV10's value.", "zero_point_term_to_add_eV": {"r²SCAN+rVV10": -0.05}}, {"quantity": "saddle's energy from the gas, for a part of the step", "definition": "The energy of the saddle less that of the reactants apart. It's negative where the saddle lies below the gas's level.", "eV": {"r²SCAN+rVV10": 0.45, "HSE06-D3(BJ)": 0.46, "rev-vdW-DF2": 0.44, "RPBE": 0.61, "ωB97M-V": 0.43}, "agreement": "The slab's 4 methods with dispersion agree on the sign, and span 0.03 eV, or 7% of r²SCAN+rVV10's value. RPBE, without dispersion, has the same sign as r²SCAN+rVV10.", "zero_point_term_to_add_eV": {"r²SCAN+rVV10": 0.06}}, {"quantity": "largest rise", "definition": "Each method's own largest rise from one state to a later one, between the reactants and the products, among the states that it calculated. In r²SCAN+rVV10 it's from the path's start to the products apart.", "eV": {"r²SCAN+rVV10": 1.43, "HSE06-D3(BJ)": 1.44, "rev-vdW-DF2": 1.27, "RPBE": 0.94, "ωB97M-V": 1.4}, "agreement": "The slab's 4 methods with dispersion span 0.17 eV, or 12% of r²SCAN+rVV10's value.", "zero_point_term_to_add_eV": {"r²SCAN+rVV10": -0.04}}, {"quantity": "adsorption energy", "definition": "The energy of the path's start less that of the reactants apart. It's negative where the gas binds, before it reacts. Only places near the reacting sites were searched.", "eV": {"r²SCAN+rVV10": -0.19, "HSE06-D3(BJ)": -0.21, "rev-vdW-DF2": -0.13, "RPBE": 0.06, "ωB97M-V": -0.21}, "agreement": "The slab's 4 methods with dispersion agree on the sign, and span 0.08 eV, or 42% of r²SCAN+rVV10's value. RPBE, without dispersion, has the opposite sign to r²SCAN+rVV10.", "zero_point_term_to_add_eV": {"r²SCAN+rVV10": 0.11}}, {"quantity": "reaction energy", "definition": "The energy of the products apart less that of the reactants apart. It's negative where the step releases energy. The surface after was relaxed from this path's end, and may not be in its lowest form.", "eV": {"r²SCAN+rVV10": 1.24, "HSE06-D3(BJ)": 1.23, "rev-vdW-DF2": 1.14, "RPBE": 0.94, "ωB97M-V": 1.2}, "agreement": "The slab's 4 methods with dispersion agree on the sign, and span 0.10 eV, or 8% of r²SCAN+rVV10's value. RPBE, without dispersion, has the same sign as r²SCAN+rVV10.", "zero_point_term_to_add_eV": {"r²SCAN+rVV10": 0.07}}], "notes": ["Where two minima follow each other on the path, the saddle between them wasn't located. They can differ in conformation or in bonding.", "No rate is given, since the barrier or the vibrations that were calculated don't support one."], "states": {"about": "All of these are r²SCAN+rVV10's, unless a key names another method. An atom's number is its place in the cell, and a bonded neighbour is any atom within about 1.3 times the sum of the covalent radii, which at a saddle can be a mere contact. Energies count from the surface before the step, with any arriving gas far away. An imaginary wavenumber is from DFT's curvature along a direction that the optimiser's model gave, so its size is a lower limit. Stiff vibrations are the harmonic ones above 1300 cm⁻¹, of the atoms around the reacting bonds alone. A slab's gap and edges are those of the whole thin slab at its k-points, surface states and underside included, so they aren't the material's own. Those points omit Γ, so they can overstate even the slab's gap, and serve only to compare states. Where a molecule has no bound empty level, its LUMO is a state of its box. The dipole is the whole cell's, and is positive where its positive end is on top.", "in_order": [{"state": "the surface before the step", "is": "a minimum", "lengths_Å": {"Ga2–Cl114": 2.17}, "stiff_vibrations_per_cm": [3446], "bonded_neighbours_Å": {"Ga2": "N22 1.94, N23 1.94, N6 1.95, Cl114 2.17", "Cl114": "Ga2 2.17"}, "bader_charges_e": {"Ga2": 1.69, "Cl114": -0.64}, "gap_eV": {"r²SCAN+rVV10": 2.65, "HSE06-D3(BJ)": 3.49}, "band_edges_from_the_vacuum_eV": {"r²SCAN+rVV10": {"highest_filled": -6.19, "lowest_empty": -3.54}, "HSE06-D3(BJ)": {"highest_filled": -6.63, "lowest_empty": -3.14}}, "dipole_e_Å": -0.11}, {"state": "the arriving gas", "is": "a molecule of H₂", "lengths_Å": {"H115–H116": 0.74}, "stiff_vibrations_per_cm": [4431], "bonded_neighbours_Å": {"H115": "H116 0.74", "H116": "H115 0.74"}, "bader_charges_e": {"H115": 0.0, "H116": 0.0}, "homo_lumo_gap_eV": {"r²SCAN+rVV10": 10.91, "HSE06-D3(BJ)": 11.48}}, {"state": "the path's start", "is": "a minimum", "energy_eV": -0.19, "lengths_Å": {"H116–Cl114": 3.44, "H115–H116": 0.76, "H115–Ga2": 3.76, "Ga2–Cl114": 2.17}, "stiff_vibrations_per_cm": [3446, 4129], "bonded_neighbours_Å": {"Ga2": "N23 1.94, N22 1.94, N6 1.95, Cl114 2.17", "Cl114": "Ga2 2.17", "H115": "H116 0.76", "H116": "H115 0.76"}, "bader_charges_e": {"Ga2": 1.69, "Cl114": -0.65, "H115": -0.04, "H116": 0.06, "sum over the atoms from the gas": 0.02}, "gap_eV": {"r²SCAN+rVV10": 2.7, "HSE06-D3(BJ)": 3.53}, "dipole_e_Å": -0.01}, {"state": "the saddle", "is": "a saddle", "energy_eV": 0.45, "lengths_Å": {"H116–Cl114": 3.15, "H115–H116": 0.75, "H115–Ga2": 2.66, "Ga2–Cl114": 3.14}, "angles_deg": {"H115–H116–Cl114": 93, "Ga2–Cl114–H116": 49}, "imaginary_wavenumber_per_cm": 59, "stiff_vibrations_per_cm": [3464, 4289], "bonded_neighbours_Å": {"Ga2": "N22 1.86, N23 1.90, N6 1.91", "Cl114": "Ga1 2.24", "H115": "H116 0.75", "H116": "H115 0.75"}, "bader_charges_e": {"Ga2": 1.64, "Cl114": -0.65, "H115": -0.03, "H116": 0.04}, "gap_eV": {"r²SCAN+rVV10": 2.38, "HSE06-D3(BJ)": 3.24}, "dipole_e_Å": 0.01, "other_bonds_since_the_reactants": "Ga1–Cl114 formed"}, {"state": "intermediate 1", "is": "a minimum", "energy_eV": 0.35, "lengths_Å": {"H116–Cl114": 3.27, "H115–H116": 0.77, "H115–Ga2": 2.14, "Ga2–Cl114": 3.89}, "other_bonds_since_the_reactants": "Ga1–Cl114 formed"}, {"state": "the path's end", "is": "no minimum, but the point to which the atoms were dragged", "energy_eV": 0.54, "lengths_Å": {"H116–Cl114": 1.56, "H115–H116": 1.05, "H115–Ga2": 1.69, "Ga2–Cl114": 3.53}, "other_bonds_since_the_reactants": "Ga1–Cl114 formed"}, {"state": "the surface after the step", "is": "a minimum", "lengths_Å": {"H115–Ga2": 1.55}, "stiff_vibrations_per_cm": [1990, 3452], "bonded_neighbours_Å": {"Ga2": "H115 1.55, N23 1.97, N22 1.97, N6 1.98", "H115": "Ga2 1.55"}, "bader_charges_e": {"Ga2": 1.51, "H115": -0.38}, "gap_eV": {"r²SCAN+rVV10": 2.69, "HSE06-D3(BJ)": 3.51}, "band_edges_from_the_vacuum_eV": {"r²SCAN+rVV10": {"highest_filled": -5.86, "lowest_empty": -3.17}, "HSE06-D3(BJ)": {"highest_filled": -6.27, "lowest_empty": -2.76}}, "dipole_e_Å": 0.17}, {"state": "the leaving gas", "is": "a molecule of HCl", "lengths_Å": {"H116–Cl114": 1.28}, "stiff_vibrations_per_cm": [2973], "bonded_neighbours_Å": {"Cl114": "H116 1.28", "H116": "Cl114 1.28"}, "bader_charges_e": {"Cl114": -0.29, "H116": 0.29}, "homo_lumo_gap_eV": {"r²SCAN+rVV10": 7.77, "HSE06-D3(BJ)": 8.29}}]}, "structures": {"about": "Positions in Å of the reacting groups and the atoms that hold them, with the vacuum along +z. The slab is periodic in its plane, so two bonded atoms may be printed a cell apart. The minima and saddles are r²SCAN+rVV10's.", "the path's start": "Ga1 1.60 2.71 13.65; Ga2 4.76 2.55 13.93; N6 4.77 4.50 13.85; N22 3.19 1.92 12.99; N23 6.34 1.93 13.00; Cl114 4.71 2.12 16.06; H115 7.95 1.94 15.82; H116 7.99 1.25 15.50", "the saddle": "Ga1 1.64 2.68 13.94; Ga2 4.71 2.57 13.71; N6 4.75 4.47 13.89; N22 3.16 1.92 12.92; N23 6.34 1.92 13.01; Cl114 2.52 2.09 15.91; H115 5.80 2.01 16.08; H116 5.58 1.32 15.85", "the surface after the step": "Ga1 1.60 2.71 13.63; Ga2 4.77 2.52 14.04; N6 4.77 4.49 13.86; N22 3.20 1.93 13.00; N23 6.33 1.93 13.00; H115 4.77 2.12 15.53"}, "run_times": ["relaxations with the learned potential PET-MAD and D3(BJ) (114 atoms): 39 s on 8 vCPUs (AMD EPYC).", "search for the step's paths with the learned potential PET-MAD and D3(BJ) (116 atoms): 4,094 s on 16 vCPUs (AMD EPYC).", "r²SCAN+rVV10 relaxation in our DFT code, with the learned potential PET-MAD choosing the steps, 4 runs (114 to 116 atoms): 66 to 110 s each on 16 vCPUs (AMD EPYC, Intel Xeon).", "r²SCAN+rVV10 single point in our DFT code, with a search for lower electronic states, 8 runs (114 to 116 atoms): 91 to 203 s each on 16 vCPUs (AMD EPYC, Intel Xeon, Intel Xeon 6975P-C).", "r²SCAN+rVV10 relaxation of a molecule in our DFT code, with the learned potential PET-MAD choosing the steps, 2 runs (2 atoms): 9 to 15 s each on 8 vCPUs (AMD EPYC).", "r²SCAN+rVV10 single point of a molecule in our DFT code, with a search for lower electronic states, 2 runs (2 atoms): 14 to 18 s each on 8 vCPUs (AMD EPYC).", "r²SCAN+rVV10 search for saddles and their ends in our DFT code, with the learned potential PET-MAD choosing the steps (116 atoms): 2,259 s on 16 vCPUs (Intel Xeon).", "rev-vdW-DF2 single point of a molecule in our DFT code, with a search for lower electronic states, 2 runs (2 atoms): 9 to 12 s each on 8 vCPUs (AMD EPYC).", "RPBE single point of a molecule in our DFT code, with a search for lower electronic states, 2 runs (2 atoms): 6 s each on 8 vCPUs (AMD EPYC).", "HSE06-D3(BJ) single point of a molecule in our DFT code, with a search for lower electronic states, 2 runs (2 atoms): 9 to 11 s each on 8 vCPUs (AMD EPYC).", "ωB97M-V single point of a molecule in our DFT code, with a search for lower electronic states, 2 runs (2 atoms): 22 to 30 s each on 8 vCPUs (AMD EPYC).", "rev-vdW-DF2 single point in our DFT code, with a search for lower electronic states (114 atoms): 70 s on 16 vCPUs (AMD EPYC).", "RPBE single point in our DFT code, with a search for lower electronic states (114 atoms): 144 s on 16 vCPUs (Intel Xeon).", "HSE06-D3(BJ) single point in our DFT code, with a search for lower electronic states (114 atoms): 885 s on 16 vCPUs (Intel Xeon).", "ωB97M-V single point in our DFT code, with a search for lower electronic states (114 atoms): 2,075 s on 16 vCPUs (AMD EPYC).", "rev-vdW-DF2 single points on 3 structures in our DFT code, with a search for lower electronic states (116 atoms): 590 s on 16 vCPUs (Intel Xeon).", "RPBE single points on 3 structures in our DFT code, with a search for lower electronic states (116 atoms): 360 s on 16 vCPUs (Intel Xeon).", "HSE06-D3(BJ) single points on 3 structures in our DFT code, with a search for lower electronic states (116 atoms): 3,056 s on 16 vCPUs (AMD EPYC).", "ωB97M-V single points on 3 structures in our DFT code, with a search for lower electronic states (116 atoms): 16,048 s on 16 vCPUs (Intel Xeon).", "r²SCAN+rVV10 force constants by finite differences in our DFT code, 4 runs (114 to 116 atoms): 507 to 1,590 s each on 16 vCPUs (AMD EPYC, Intel Xeon).", "r²SCAN+rVV10 force constants by finite differences in our DFT code, 2 runs (2 atoms): 22 to 25 s each on 8 vCPUs (AMD EPYC)."]}